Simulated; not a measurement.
{"formula": "TlEuW2O8", "space_group": "C2/c", "property": "orbital make-up of the electronic states", "method": {"name": "r²SCAN, with Löwdin's projections of the states", "program": "our DFT code", "known_error": "In our tests on 61 crystals, our DFT code and VASP agreed within 0.05 eV on a centre and 1 point on a share nine times in ten, but another choice of orbitals often changes a share by 10 to 60% of itself, and typically moves a centre by 0.1 eV, or by 0.3 for an early metal's d and 0.7 for a metal's p."}, "notes": ["Our DFT code projects the states on free atoms' orbitals, made orthogonal by Löwdin's method, and our own script averages over energy, so counts and shares are approximate.", "A shell's centre is the mean energy of the middle 80% of its filled states, over all its element's atoms, and its marks are the means around their 10% and 90% points. Its count includes its share of the bonds, so a formally empty shell has one too.", "What a shell has below the lowest energy that is counted, as in the 2s bands of N, O and F, is left out, so its count can be short.", "Energies are from the valence-band top, and states are counted down to −12 eV, or −17 for Tl 6s. A shell may have gaps between its marks, so its centre is a mean and needn't be a level. Weight in a distant band can pull a mark far out, and the centre too.", "The shares of the highest filled and the lowest empty state are means over any states that are degenerate with them. Those within 0.3 eV can differ, since a flatter band nearby can outweigh that state.", "The rest of the states lies in shells that aren't named, such as most elements' outer s, or in no orbital, as between the atoms. Most metals' empty p shells aren't projected on, so their neighbours' counts and shares take in part of that weight.", "The d shell of Eu is wide enough to take in part of the neighbours' states, so its weight in the filled states can be too high.", "These states are calculated without spin–orbit coupling, which would split Eu 4f, Tl 6p and W 5d.", "The remaining notes are on the crystal's structure and ground state.", "r²SCAN puts Eu's filled 4f levels too high, which narrows the gap of a compound of divalent Eu or closes it, and its volume can be 5% too small. It also binds trivalent Eu too weakly, by about 0.6 eV for each Eu atom beyond its usual error, in our test against measurement.", "Beside the open 4f shell of trivalent Ce, Eu or Yb, the gap in r²SCAN usually opens at the 4f levels, and was 4 to 8 times too narrow in our tests on five oxides.", "r²SCAN can choose the wrong magnetic order, or give one to a crystal that really has none."], "caution": "The crystal's structure or ground state is in some doubt; see the notes after the results.", "values": {"filled_shells": {"Tl 6s": {"electrons_per_atom": 1.9, "centre_eV": -1.97, "lower_mark_eV": -5.1, "upper_mark_eV": -0.2}, "Tl 6p": {"electrons_per_atom": 0.4, "centre_eV": -2.91, "lower_mark_eV": -5.0, "upper_mark_eV": -0.9}, "Eu 5d": {"electrons_per_atom": 1.1, "centre_eV": -3.05, "lower_mark_eV": -5.2, "upper_mark_eV": -1.0}, "Eu 4f": {"electrons_per_atom": 6.1, "centre_eV": -1.05, "lower_mark_eV": -1.9, "upper_mark_eV": -0.4}, "W 5d": {"electrons_per_atom": 3.1, "centre_eV": -4.07, "lower_mark_eV": -5.3, "upper_mark_eV": -1.9}, "O 2p": {"electrons_per_atom": 4.8, "centre_eV": -2.35, "lower_mark_eV": -4.9, "upper_mark_eV": -0.6}}, "shares_within_0.3_eV_of_the_valence_band_top_percent": {"O 2p": 56, "Eu 4f": 21, "Tl 6s": 18, "W 5d": 2, "Tl 6p": 1, "the rest": 2}, "shares_within_0.3_eV_of_the_conduction_band_bottom_percent": {"Eu 4f": 89, "O 2p": 8, "W 5d": 1, "Eu 5d": 1, "the rest": 1}, "shares_of_the_highest_filled_state_percent": {"O 2p": 51, "Tl 6s": 41, "W 5d": 5, "Tl 6p": 1, "Eu 5d": 1, "the rest": 2}, "shares_of_the_lowest_empty_state_percent": {"Eu 4f": 93, "O 2p": 5, "Eu 5d": 1, "W 5d": 1, "the rest": 1}, "other_spins_edge_below_the_valence_band_top_eV": 0.01, "other_spins_edge_above_the_conduction_band_bottom_eV": 3.27, "top_and_bottom_have_opposite_spins": false}, "structure": {"cell": {"a": 10.745, "b": 10.61, "c": 7.593, "beta": 130.56}, "sites": [["Tl", "4e", 0, 0.2062, 0.25], ["Eu", "4e", 0, 0.7721, 0.25], ["W", "8f", 0.1948, 0.4992, 0.7329], ["O", "8f", 0.0253, 0.3941, 0.9744], ["O", "8f", 0.1299, 0.0785, 0.6916], ["O", "8f", 0.1888, 0.4288, 0.4401], ["O", "8f", 0.2299, 0.1564, 0.1331]], "relaxed_in": "r²SCAN", "starting_structure": "a calculated one from the Materials Project"}, "ground_state": {"method": "r²SCAN", "program": "our DFT code", "energy_above_hull_meV_per_atom": 0, "magnetic_order": "ferromagnetic", "kind_of_order_is_decided_in_this_method": false}, "notes_on_the_results": {"notes": ["The remaining notes are on the crystal's structure and ground state.", "Its Eu has a moment of about 6 μB, which marks it as trivalent, or nearly so. The real trivalent ion has no moment in its ground state, since its orbital moment, which is left out here, cancels its spin. r²SCAN also puts its one empty majority-spin 4f level at or just above the Fermi level, which closes any real gap or makes it far too narrow.", "The magnetic order is undecided, since the lowest states are too close to rank with confidence."]}, "run_times": {"this_property": ["Our DFT code, r²SCAN single point with density of states (24 atoms, 5×5×5 k-mesh, 810-point k-mesh for the density of states, spin-polarised): 4.7 min on 16 vCPUs (Intel Xeon)."]}}